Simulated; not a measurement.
{"formula": "Sb2S3", "space_group": "Pnma", "property": "relaxed structure and ground state", "method": {"name": "RPBE", "program": "dft", "in_general": "The crystal is relaxed with density functional theory in a plane-wave PAW code, using RPBE, a GGA functional, with spin. DFT starts from a learned potential's guess (PET-MAD or PET-OMat) where that lies near the starting structure, and from the starting structure too where the guess goes far. A few collinear magnetic orders are tried wherever a moment survives, and the relaxation keeps the starting symmetry unless such an order lowers it. All this is at 0 K, for perfectly ordered crystals, without zero-point energy, spin–orbit coupling, a Hubbard U or long-range dispersion forces."}, "caution": "Some of these results are doubtful; see the notes after them.", "structure": {"cell": {"a": 15.189, "b": 3.894, "c": 11.482}, "sites": [["Sb", "4c", 0.0376, 0.25, 0.1652], ["Sb", "4c", 0.3895, 0.25, 0.9628], ["S", "4c", 0.0374, 0.25, 0.6237], ["S", "4c", 0.1632, 0.25, 0.3141], ["S", "4c", 0.3924, 0.25, 0.5538]], "relaxed_in": "RPBE", "starting_structure": "a measured one from the Crystallography Open Database", "before_relaxation": {"space_group": "Pnma", "cell": {"a": 11.314, "b": 3.837, "c": 11.234}, "sites": [["Sb", "4c", 0.0294, 0.25, 0.174], ["Sb", "4c", 0.3506, 0.25, 0.964], ["S", "4c", 0.0498, 0.25, 0.623], ["S", "4c", 0.2078, 0.25, 0.3081], ["S", "4c", 0.3751, 0.25, 0.5612]]}}, "values": {"volume_Å3_per_atom": 33.96, "density_g_per_cm3": 3.32, "formation_energy_eV_per_atom": -0.23, "band_gap_eV": 1.41, "least_direct_gap_eV": 1.5, "magnetic_order": "none"}, "measured": ["Measured at 293 K: a = 11.314 Å, b = 3.837 Å and c = 11.234 Å (Kyono et al., Physics and Chemistry of Minerals, 2002; COD 9007051). The relaxed volume is 39.2% larger. In the measured cell, the relaxed fractional coordinates put every atom within 0.51 Å of its measured place."], "notes_on_the_results": {"notes": ["Relaxed Sb₂S₃: space group Pnma, 20 atoms in the primitive cell, 33.96 Å³ per atom, 3.32 g/cm³", "Neighbours: Sb1 has 6 S (3 at 2.56, 2 at 3.31 and 1 at 3.34 Å) [SbS₃ trigonal pyramid]. Sb2 has 5 S (1 at 2.46, 2 at 2.71 and 2 at 2.90 Å) [SbS₅ square pyramid]. S1 has 5 Sb (1 at 2.46, 2 at 2.90 and 2 at 3.31 Å). S2 has 3 Sb (1 at 2.56 and 2 at 2.71 Å). S3 has 2 Sb at 2.56 Å (99° apart). The shortest Sb–Sb distance is 3.89 Å.", "The strongest bonds, judged by their lengths, form chains, and the shortest contact between those is Sb–S at 3.34 Å.", "DFT ends in this structure from a learned potential's guess, which lay near the starting structure.", "Formation energy: −0.230 eV per atom, from rhombohedral Sb (space group R-3m) and orthorhombic S₈ (space group Fddd).", "Magnetism: no moments survive from a start with parallel spins.", "Band gap (RPBE): 1.41 eV, indirect, from a point near k = (0, 0.05, 0) to the zone-boundary point k = (0, 0, 0.5). At their nearest, the two edges' k-points lie 0.28 Å⁻¹ apart. The least direct gap is 1.50 eV, at a point near k = (0, 0, 0.38). Here k is in the reciprocal axes of the conventional cell."], "on_the_method": {"caveats": ["Its layers, chains or molecules are all but unbound in this functional, so its volume probably depends on where the relaxation stopped."]}}, "run_times": {"this_calculation": ["RPBE single point (20 atoms, 20 k-points, spin-polarised): 28 s on 4 vCPUs (Intel Xeon).", "RPBE relaxation, 2 runs (20 atoms): 76 s (12 k-points, 10 steps) and 4.5 min (20 k-points, 29 steps) on 4 vCPUs (Intel Xeon).", "RPBE relaxation (20 atoms, 60 k-points, 2 steps): 18 s on 16 vCPUs (Intel Xeon).", "RPBE single point with band energies (20 atoms, 12 k-points, bands at 46 k-points): 22 s on 16 vCPUs (Intel Xeon).", "RPBE single point with band energies (20 atoms, 12 k-points, bands at 17 k-points): 22 s on 4 vCPUs (Intel Xeon).", "Together these used 37 vCPU-minutes."]}}